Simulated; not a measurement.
{"formula": "Ca4Al5Si6", "space_group": "Cmc2_1", "property": "plasma frequency and Fermi velocity", "method": {"name": "r²SCAN", "program": "The DFT code and BoltzTraP2 26.3.1", "known_error": "In our tests on 28 metals, its plasma frequencies missed the measured ones by 13% in the median and were mostly too high, most of all in the magnets Fe and FeSn, at 1.7 and 2.6 times the measured."}, "notes": ["BoltzTraP2 interpolated the bands from 171 irreducible k-points. The sums over the Fermi surface are at 300 K, without spin–orbit coupling. The plasma frequency is Drude's, unscreened. All electrons are taken to have one mean free path λ, which isn't calculated. Correlations that make electrons heavier are left out."], "values": {"plasma_frequency_eV": 2.61, "rms_fermi_velocity_1e5_m_per_s": 5.17, "resistivity_times_mean_free_path_1e-16_ohm_m2": 43.9, "lowest_plasma_frequency_eV": 1.45, "highest_plasma_frequency_eV": 3.98, "resistivity_times_mean_free_path_along_best_axis_1e-16_ohm_m2": 22.6, "resistivity_times_mean_free_path_along_worst_axis_1e-16_ohm_m2": 96.5}, "structure": {"cell": {"a": 4.325, "b": 18.753, "c": 15.428}, "sites": [["Ca", "4a", 0, 0.0066, 0], ["Ca", "4a", 0, 0.028, 0.2687], ["Ca", "4a", 0, 0.1693, 0.8096], ["Ca", "4a", 0, 0.1758, 0.4451], ["Al", "4a", 0, 0.144, 0.1295], ["Al", "4a", 0, 0.2973, 0.1273], ["Al", "4a", 0, 0.3484, 0.7673], ["Al", "4a", 0, 0.3564, 0.4857], ["Al", "4a", 0, 0.4337, 0.1847], ["Si", "4a", 0, 0.1199, 0.6243], ["Si", "4a", 0, 0.2157, 0.9957], ["Si", "4a", 0, 0.2215, 0.2605], ["Si", "4a", 0, 0.4314, 0.6305], ["Si", "4a", 0, 0.432, 0.8959], ["Si", "4a", 0, 0.4439, 0.3559]], "relaxed_in": "r²SCAN", "starting_structure": "a calculated one from the Alexandria database"}, "ground_state": {"method": "r²SCAN", "program": "dft", "energy_above_hull_meV_per_atom": 56, "magnetic_order": "none"}, "notes_on_the_results": {"notes": ["The plasma frequency is 3.98 eV along a, 1.58 along b and 1.45 along c, with a root mean square of 2.61. On their own k-mesh, these sums have 0.20 states per eV and atom at the Fermi level.", "The resistivity times λ is 22.6 × 10⁻¹⁶ Ω m² along a, 73.2 along b and 96.5 along c, with a harmonic mean of 43.9."]}, "run_times": {"this_property": ["r²SCAN single point with band energies, 5 runs (30 atoms, 96 k-points): from 28 s (bands at 34 k-points) to 1.9 min (bands at 320 k-points) on 16 vCPUs (AMD EPYC), summing to 5.9 min.", "BoltzTraP2, band interpolation and Boltzmann transport, 3 runs (30 atoms): from 2 s (7 bands, 34 irreducible k-points) to 2 s (8 bands, 171 irreducible k-points) on 4 vCPUs (Intel Xeon), summing to 6 s.", "Together these used 95 vCPU-minutes."]}}